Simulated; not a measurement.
{"material": "amorphous Y₉₀Hf₅Ta₅ oxide", "family": "amorphous high-κ oxides", "design": {"base": "Y", "second": "Ta", "second_percent": 5, "third": "Hf", "third_percent": 5, "fourth": null, "fourth_percent": 0, "nitrogen": 0}, "nominal_atomic_percent": {"Hf": 1.94, "O": 61.17, "Ta": 1.94, "Y": 34.95}, "method": "One cell of this glass, which learned potentials quenched from the melt and DFT then relaxed. One cell's values scatter about the glass's. Springs kept the hot anions from pairing. So fast a quench leaves more disorder than a real glass has, and the composition may really crystallise or unmix. VASP then calculated the cells in r²SCAN+rVV10 at one k-point, without spin. A cell counts as relaxed if no force is over 0.15 eV/Å. A learned potential proposes how the ions follow a strain or a field, and directions in which it slides are pinned. That can leave one cell's modulus a fifth too high. The moduli are Voigt's averages, an upper bound. Neighbours are counted within 1.32 times the cation's usual distance to its three nearest anions, and their means are over the cations. The mean bond length averages each kind of bond's median. The formation energy is from the elements' crystals and molecules, whose runs had their own cutoff and k-meshes, with no correction. The electrons' responses are plain r²SCAN's. The spectrum is of independent electrons on a finer mesh, with the empty bands raised by HSE06's shift. Tauc's line is fitted where α is 30,000 to 200,000 per cm, and no gap is given where it ends well below the cells' lowest transitions. The index is at 633 nm, from ε∞ in a finite field, with that spectrum's dispersion.", "check_against_measurements": {"summary": "Against measurements on dense films and bulk glasses of oxides and oxynitrides, this method's mean error, and its root-mean-square error in a change, were: density 1% low and 5% (45 cases); Young's modulus 18% low and 21% (29 cases); index 1% high and 3% (34 cases); dielectric constant κ 3% low and 37% (76 cases); Tauc gap 13% low and 23% (31 cases, and 1 with no value). Over amorphous materials of all sorts, they were 1% high and 2% for 50 bond lengths, and 1% high and 13% for 53 coordination numbers. No formation energy or thermal conductivity was compared.", "properties": {"density": {"bar": "met", "least_change_taken_as_resolved": "12%"}, "Young's modulus": {"bar": "missed, with an error in a change of 21% (23% among films), against a bar of 11% and 64% for predicting no change", "least_change_taken_as_resolved": "26%"}, "refractive index": {"bar": "missed, with an error in a change of 4.1% among films, against a bar of 3.5% and 19% for predicting no change", "least_change_taken_as_resolved": "7%"}, "dielectric constant κ": {"bar": "missed, with an error in a change of 37% (45% among films), against a bar of 15% and 90% for predicting no change", "least_change_taken_as_resolved": "57%"}, "Tauc gap": {"bar": "missed, with an error in a change of 23%, against a bar of 9% and 39% for predicting no change", "least_change_taken_as_resolved": "26%"}, "mean bond length": {"bar": "missed, with an error in a change of 2.7% among films, against a bar of 2% and 22% for predicting no change", "least_change_taken_as_resolved": "4%"}, "mean coordination number": {"bar": "missed, with an error in a change of 13% (15% among films), against a bar of 10% and 69% for predicting no change", "least_change_taken_as_resolved": "17%"}}}, "atoms_in_the_cell": {"Hf": 2, "O": 63, "Ta": 2, "Y": 36}, "density_g_per_cm3": 5.516, "youngs_modulus_gpa": 117.127, "mean_coordination": 6.15, "mean_bond_length_angstrom": 2.26, "formation_energy_ev_per_atom": -3.798, "static_dielectric_constant": 17.277, "refractive_index": 1.996, "tauc_gap_ev": 5.276, "bulk_modulus_gpa": 109.586, "shear_modulus_gpa": 44.304, "electronic_dielectric_constant": 3.867, "hse06_gap_between_levels_at_gamma_ev": 4.882, "failures": [], "structure_from_the_learned_potential": {"cubic_cell_side_angstrom": 11.405, "positions_angstrom": {"Hf": [[10.235, 5.1, 8.517], [0.242, 6.311, 11.214]], "O": [[3.59, 4.893, 1.294], [7.691, 0.402, 8.764], [2.024, 9.885, 6.746], [8.205, 8.258, 6.266], [0.325, 8.359, 10.633], [0.365, 1.662, 1.006], [2.033, 10.572, 3.949], [6.315, 6.296, 0.954], [2.665, 8.265, 8.784], [5.912, 0.993, 1.447], [2.273, 7.795, 2.197], [6.232, 6.143, 5.827], [2.195, 4.343, 6.917], [0.593, 4.827, 9.63], [6.567, 3.984, 3.611], [2.986, 1.792, 2.257], [3.607, 4.714, 9.321], [3.475, 5.367, 4.094], [4.732, 8.277, 11.091], [4.718, 10.009, 2.568], [10.16, 0.378, 6.684], [10.467, 0.082, 3.552], [10.65, 9.142, 6.803], [11.254, 1.805, 9.722], [10.311, 10.341, 9.355], [2.753, 1.371, 7.777], [4.666, 11.054, 10.723], [8.677, 1.366, 0.541], [6.35, 5.73, 9.509], [4.439, 10.578, 8.103], [2.242, 6.596, 10.841], [5.345, 7.496, 3.294], [2.007, 10.69, 9.652], [6.534, 3.283, 11.105], [3.246, 7.1, 6.484], [4.937, 1.052, 5.289], [11.098, 8.644, 4.215], [1.841, 10.427, 0.994], [7.449, 11.191, 5.852], [10.956, 3.483, 7.478], [4.481, 9.582, 5.537], [5.306, 8.12, 8.023], [8.88, 5.61, 7.128], [2.746, 1.881, 10.484], [8.136, 2.465, 6.651], [8.859, 4.16, 1.356], [7.771, 1.075, 3.371], [5.694, 3.631, 6.926], [0.39, 4.549, 0.87], [10.329, 10.037, 0.881], [1.044, 3.529, 3.202], [9.709, 6.391, 10.327], [0.026, 6.734, 7.803], [9.119, 3.765, 9.649], [8.747, 6.224, 4.218], [7.42, 9.83, 0.095], [7.487, 9.474, 3.058], [9.722, 3.457, 4.507], [7.874, 8.652, 8.996], [1.153, 1.475, 5.277], [11.07, 6.876, 1.685], [0.244, 5.751, 4.536], [5.222, 1.581, 9.071]], "Ta": [[3.512, 0.505, 9.301], [3.736, 8.817, 7.167]], "Y": [[7.226, 2.668, 1.994], [7.808, 5.174, 11.072], [9.382, 8.862, 10.616], [1.497, 2.976, 8.667], [9.171, 1.347, 4.988], [10.09, 5.056, 2.978], [6.742, 1.015, 10.781], [4.426, 6.064, 10.976], [8.738, 10.106, 7.398], [0.299, 11.366, 10.988], [6.286, 1.309, 7.024], [10.345, 7.222, 5.734], [2.091, 6.132, 8.391], [2.552, 8.803, 11.054], [3.882, 0.16, 1.346], [8.768, 11.015, 1.974], [5.191, 5.39, 2.756], [6.111, 8.594, 1.481], [5.928, 9.49, 9.625], [9.558, 1.764, 8.292], [1.749, 5.682, 2.848], [1.025, 1.218, 3.074], [7.226, 7.713, 4.488], [2.198, 3.184, 0.879], [0.142, 10.456, 5.32], [0.581, 3.684, 5.398], [5.473, 3.742, 9.072], [6.146, 11.145, 4.065], [7.709, 4.37, 5.53], [7.156, 6.934, 7.742], [3.465, 8.726, 3.759], [10.267, 2.925, 0.086], [0.364, 8.966, 2.23], [4.195, 5.079, 6.048], [0.595, 9.167, 8.426], [3.002, 0.337, 5.776]]}}, "structure_relaxed_by_dft": {"cubic_cell_side_angstrom": 11.404, "positions_angstrom": {"Hf": [[10.23, 5.096, 8.515], [0.234, 6.309, 11.201]], "O": [[3.583, 4.893, 1.296], [7.678, 0.389, 8.757], [2.03, 9.881, 6.74], [8.208, 8.25, 6.268], [0.314, 8.346, 10.615], [0.359, 1.675, 1.015], [2.043, 10.58, 3.948], [6.312, 6.295, 0.958], [2.668, 8.268, 8.791], [5.927, 0.964, 1.463], [2.28, 7.812, 2.175], [6.228, 6.141, 5.833], [2.188, 4.349, 6.906], [0.591, 4.825, 9.631], [6.558, 3.987, 3.612], [2.99, 1.783, 2.253], [3.607, 4.723, 9.307], [3.469, 5.415, 4.094], [4.727, 8.278, 11.095], [4.716, 10.0, 2.574], [10.163, 0.374, 6.689], [10.471, 0.059, 3.55], [10.645, 9.136, 6.808], [11.26, 1.813, 9.726], [10.311, 10.354, 9.356], [2.768, 1.375, 7.771], [4.671, 11.053, 10.725], [8.678, 1.369, 0.534], [6.347, 5.725, 9.51], [4.434, 10.575, 8.105], [2.236, 6.589, 10.854], [5.334, 7.498, 3.288], [2.005, 10.695, 9.659], [6.518, 3.285, 11.122], [3.261, 7.09, 6.503], [4.941, 1.05, 5.29], [11.139, 8.628, 4.228], [1.836, 10.44, 0.996], [7.459, 11.19, 5.839], [10.956, 3.48, 7.475], [4.499, 9.577, 5.534], [5.319, 8.124, 8.031], [8.878, 5.603, 7.124], [2.748, 1.889, 10.485], [8.139, 2.457, 6.652], [8.851, 4.161, 1.352], [7.782, 1.076, 3.369], [5.7, 3.627, 6.936], [0.369, 4.555, 0.877], [10.333, 10.037, 0.876], [1.08, 3.528, 3.188], [9.702, 6.375, 10.31], [0.026, 6.716, 7.792], [9.107, 3.756, 9.64], [8.731, 6.231, 4.217], [7.421, 9.842, 0.093], [7.483, 9.471, 3.054], [9.72, 3.462, 4.497], [7.886, 8.649, 8.995], [1.141, 1.478, 5.281], [11.062, 6.891, 1.675], [0.232, 5.747, 4.524], [5.232, 1.58, 9.079]], "Ta": [[3.518, 0.511, 9.311], [3.749, 8.823, 7.171]], "Y": [[7.228, 2.67, 2.0], [7.801, 5.17, 11.071], [9.386, 8.866, 10.615], [1.494, 2.973, 8.648], [9.176, 1.346, 4.99], [10.075, 5.077, 2.966], [6.744, 1.006, 10.791], [4.42, 6.061, 10.974], [8.736, 10.103, 7.394], [0.299, 11.379, 10.993], [6.285, 1.302, 7.028], [10.333, 7.218, 5.74], [2.089, 6.136, 8.379], [2.548, 8.797, 11.06], [3.883, 0.146, 1.349], [8.76, 11.013, 1.968], [5.181, 5.388, 2.753], [6.107, 8.589, 1.484], [5.94, 9.493, 9.627], [9.556, 1.761, 8.298], [1.744, 5.692, 2.837], [1.033, 1.209, 3.077], [7.206, 7.716, 4.502], [2.185, 3.183, 0.891], [0.15, 10.454, 5.328], [0.578, 3.693, 5.385], [5.473, 3.74, 9.078], [6.146, 11.147, 4.055], [7.707, 4.37, 5.53], [7.158, 6.93, 7.751], [3.465, 8.711, 3.766], [10.268, 2.933, 0.081], [0.364, 8.981, 2.238], [4.193, 5.069, 6.045], [0.6, 9.182, 8.426], [3.004, 0.341, 5.774]]}}, "run_times": ["melt and quench on the learned potential PET-MAD-S 1.6 (with VASP's single points, to correct its pressure), 6 runs (98 to 103 atoms): 4,434 to 15,657 s each on 4 vCPUs (AMD EPYC).", "r²SCAN+rVV10 relaxation in VASP, 6 runs (98 to 103 atoms): 269 to 985 s each on 16 vCPUs (AMD EPYC, Intel Xeon).", "r²SCAN response to a field in VASP, 4 runs (98 to 103 atoms): 2,258 to 3,347 s each on 16 vCPUs (AMD EPYC).", "r²SCAN+rVV10 force constants in VASP, 4 runs (98 to 103 atoms): 551 to 1,050 s each on 16 vCPUs (AMD EPYC, Intel Xeon).", "r²SCAN+rVV10 elastic constants in VASP, 6 runs (98 to 103 atoms): 718 to 1,918 s each on 16 vCPUs (AMD EPYC).", "HSE06 levels in VASP, 4 runs (98 to 103 atoms): 278 to 460 s each on 16 vCPUs (AMD EPYC).", "r²SCAN optical spectrum in VASP, 4 runs (98 to 103 atoms): 836 to 1,218 s each on 16 vCPUs (AMD EPYC, Intel Xeon)."]}